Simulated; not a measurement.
{"formula": "La2Cl5", "space_group": "P2_1/m", "property": "lattice thermal conductivity", "of": {"temperature_K": 600}, "method": {"name": "the phonons' Boltzmann equation with three-phonon, four-phonon and isotope scattering but none by spins, and wave-like tunnelling between branches, on forces from r²SCAN+rVV10", "program": "The DFT code, phono3py 4.13 and FourPhonon 1.3, with our own scripts for the force constants", "known_error": "In our test of r²SCAN near 300 K on 7 crystals with such strongly damped phonons, it was typically a factor of 1.4 from the measured value, and mostly too low. None of those was a metal or a magnet, or held hydrogen."}, "notes": ["The conductivity is a mean over directions, for the perfect lattice as it is at 0 K, whether or not that survives to this temperature.", "The force constants were fitted to the forces in 50 randomly displaced supercells, with Born charges found by perturbation theory with PBEsol, on the crystal as relaxed in that.", "The forces are those of the antiferromagnetic state that was calculated, at 0 K. Heat that the spins carry is left out, and so is their scattering of phonons. That scattering would lower the lattice's part, above all where the spins are disordered. In our test at 300 K, MnF₂, MnO and MnTe, and NiO and Fe₂O₃ with a U, came out at 0.7 to 1.4 times their measured conductivities, but Cr₂O₃ at 3.4 times.", "The strongest bonds set the cubic forces' share, which says little of a loosely held atom.", "The carriers' medians are weighted by the heat that each mode carries, and that of the free path needn't be the product of the other two. These medians follow whichever modes still carry the heat, so more scattering can raise them.", "The carriers' speed along a direction is only its part that way, and the figures that name no direction are of the mean.", "Branches are counted from the lowest at each wavevector.", "The phonons' mesh has 675 wavevectors, and a listed mode's share of the heat is that of all its equivalent wavevectors together. The modes nearest Γ also stand for the longer waves that the mesh misses, so their shares, and those of the lowest frequencies, depend on the mesh.", "Tunnelling between branches is in the conductivity, and is left out of the shares of the heat and of the medians.", "An element's sites are numbered in the order in which the structure lists them.", "The heat capacity and the diffusivity too are the vibrations' alone.", "Wavevectors q are in the reciprocal axes of the conventional cell.", "The remaining notes are on the crystal's structure and ground state.", "r²SCAN+rVV10 can choose the wrong magnetic order, or give one to a crystal that really has none."], "caution": "Some of these results are doubtful; see the notes after them.", "structure": {"cell": {"a": 7.339, "b": 4.164, "c": 12.683, "beta": 92.62}, "sites": [["La", "2e", 0.0651, 0.25, 0.3369], ["La", "2e", 0.569, 0.25, 0.8393], ["Cl", "2e", 0.1486, 0.25, 0.5684], ["Cl", "2e", 0.3126, 0.25, 0.0128], ["Cl", "2e", 0.6795, 0.25, 0.2318], ["Cl", "2e", 0.6576, 0.25, 0.6191], ["Cl", "2e", 0.9572, 0.25, 0.8243]], "relaxed_in": "r²SCAN+rVV10", "starting_structure": "a calculated one, made by putting other elements into a structure from the Materials Project or the Crystallography Open Database and relaxing it with the learned potential PET-OMat"}, "values": {"conductivity_W_per_m_K": 1.3, "conductivity_by_axis_W_per_m_K": {"a": 0.93, "b": 1.8, "c": 1.1}, "principal_conductivities_W_per_m_K": [0.75, 1.3, 1.8], "isotopically_pure_conductivity_W_per_m_K": 1.3, "conductivity_in_100_nm_grains_W_per_m_K": 1.1, "conductivity_by_axis_within_one_100_nm_grain_W_per_m_K": {"a": 0.75, "b": 1.5, "c": 0.94}, "frequency_below_which_heat_is_carried_in_100_nm_grains_cm-1": {"50%": 47, "90%": 98}, "percent_of_heat_by_the_lowest_three_branches_in_100_nm_grains": 54, "lattice_thermal_diffusivity_mm2_per_s": 0.88, "isochoric_heat_capacity_MJ_per_m3_K": 1.48, "heat_carriers": {"median_free_path_nm": 14, "median_speed_km_per_s": 2.0, "median_lifetime_ps": 5.6, "percent_of_heat_capacity_that_carries_half_the_heat": 1.1}, "heat_carriers_along_the_best_direction": {"median_speed_km_per_s": 1.7, "median_lifetime_ps": 4.7, "percent_of_heat_capacity_that_carries_half_the_heat": 1.0}, "heat_carriers_along_the_worst_direction": {"median_speed_km_per_s": 1.2, "median_lifetime_ps": 7.8, "percent_of_heat_capacity_that_carries_half_the_heat": 0.41}, "frequency_below_which_heat_is_carried_cm-1": {"50%": 40, "90%": 89}, "percent_of_heat_by_frequency_cm-1": {"0 to 20": 19, "20 to 40": 31, "40 to 60": 23, "60 to 80": 13, "80 to 100": 6, "100 to 120": 3, "over 120": 4}, "percent_of_heat_by_branch": {"1": 18, "2": 20, "3": 23, "4": 8, "5": 9, "6": 5, "7 to 42": 17}, "modes_that_carry_the_most_heat": [{"branch": 3, "at": "q = (0, 1/15, 0)", "equivalent_wavevectors": 2, "frequency_cm-1": 22, "speed_km_per_s": 4.1, "lifetime_ps": 43, "percent_of_heat": 4.0}, {"branch": 3, "at": "q = (0, 0, 1/5)", "equivalent_wavevectors": 2, "frequency_cm-1": 19, "speed_km_per_s": 3.9, "lifetime_ps": 29, "percent_of_heat": 2.4}, {"branch": 3, "at": "q = (0, 1/15, 1/5)", "equivalent_wavevectors": 4, "frequency_cm-1": 30, "speed_km_per_s": 4.0, "lifetime_ps": 16, "percent_of_heat": 2.3}, {"branch": 3, "at": "q = (1/9, 1/15, 0)", "equivalent_wavevectors": 4, "frequency_cm-1": 29, "speed_km_per_s": 3.9, "lifetime_ps": 14, "percent_of_heat": 1.9}, {"branch": 2, "at": "q = (1/9, 0, 0)", "equivalent_wavevectors": 2, "frequency_cm-1": 11, "speed_km_per_s": 2.5, "lifetime_ps": 46, "percent_of_heat": 1.5}, {"branch": 3, "at": "q = (1/9, 1/15, −1/5)", "equivalent_wavevectors": 4, "frequency_cm-1": 37, "speed_km_per_s": 3.9, "lifetime_ps": 10, "percent_of_heat": 1.3}, {"branch": 3, "at": "q = (1/9, 0, 0)", "equivalent_wavevectors": 2, "frequency_cm-1": 18, "speed_km_per_s": 3.4, "lifetime_ps": 21, "percent_of_heat": 1.2}, {"branch": 1, "at": "q = (0, 0, 1/5)", "equivalent_wavevectors": 2, "frequency_cm-1": 10, "speed_km_per_s": 2.3, "lifetime_ps": 42, "percent_of_heat": 1.2}], "heat_capacity_weighted_anharmonic_linewidth_percent_of_frequency": 4.2, "cubic_forces_at_classical_thermal_displacements_percent_of_harmonic": 28, "four_phonon_percent_of_heat_carrying_phonons_scattering": 12, "tunnelling_percent_of_conductivity": 15}, "ground_state": {"method": "r²SCAN+rVV10", "program": "dft", "energy_above_hull_meV_per_atom": 9, "magnetic_order": "antiferromagnetic", "kind_of_order_is_decided_in_this_method": false}, "notes_on_the_results": {"notes": ["The direction of the lowest principal value lies 32° from the normal to b and c.", "The conductivity would be 13% higher without four-phonon scattering, and 1% lower in the relaxation-time approximation.", "Our own correction for the longest sound waves, which phono3py's mesh samples poorly, gives 10% of the conductivity.", "The grains' walls are taken to scatter every phonon. The conductivity in grains includes 0.19 W/(m K) of tunnelling, which was calculated again with the walls' scattering added to the modes' widths. The values by axis within one grain include tunnelling.", "Tunnelling isn't calculated again for the mean values without four-phonon scattering and with one isotope of each element, but is held at 0.19 W/(m K).", "By the fitted force constants, the lowest optical mode at Γ is 38 cm⁻¹, moving the atoms mostly along a, with 67% of its kinetic energy on La (36% on La1 and 31% on La2) and 33% on Cl (11% on Cl3); and the lowest mode of the waves that double the cell, at q = (0, 0, 1/2), is 22 cm⁻¹, moving the atoms mostly along a, with 63% of its kinetic energy on La (38% on La2 and 26% on La1) and 37% on Cl. Under 40 cm⁻¹ the fit can be off by tens of cm⁻¹, and can hide a weak instability. A mode can be low because its atoms are heavy, so these shares needn't show which atom is held most loosely.", "At 600 K its phonons are strongly damped. Heat then also shifts their frequencies, which is left out, and can change the value by a third or more.", "A separate calculation of its harmonic spectrum, by frozen waves, found no imaginary mode at its own wavevectors.", "The remaining notes are on the crystal's structure and ground state.", "The magnetic order is undecided, since the lowest states are too close to rank with confidence.", "The gap depends on the order: in r²SCAN+rVV10 and on the same k-points, another state, with a net moment of 1.0 μB per formula unit, has a gap that is 0.20 eV narrower.", "Where a spin is spread over several atoms, as here, the gap in r²SCAN+rVV10 was typically about half of HSE06's in our tests."]}, "run_times": {"this_property": ["Drawing of randomly displaced supercells: 2 s on 4 vCPUs (AMD EPYC).", "r²SCAN+rVV10 single point, 54 runs (spin-polarised): from 32 s (84 atoms, 4 k-points) to 6.5 min (140 atoms, 4 k-points) on 16 vCPUs, summing to 96 min.", "PBEsol single point (28 atoms, 18 k-points, spin-polarised): 37 s on 4 vCPUs (Intel Xeon).", "PBEsol single point, 2 runs (28 atoms, spin-polarised): 21 s (56 k-points) and 24 s (96 k-points) on 16 vCPUs.", "PBEsol relaxation (28 atoms, 32 k-points, spin-polarised, 6 steps): 60 s on 16 vCPUs (Intel Xeon).", "PBEsol single point with band energies, 2 runs (28 atoms, 56 k-points, spin-polarised): 22 s (bands at 20 k-points) and 50 s (bands at 86 k-points) on 16 vCPUs (AMD EPYC).", "PBEsol DFPT permittivity and Born charges with their ground state (28 atoms, 56 k-points, 224-point k-mesh for the field's response in a reduced basis, spin-polarised): 16 min on 32 vCPUs (Intel Xeon).", "phono3py and FourPhonon, phonon Boltzmann transport with three-phonon scattering and randomly sampled four-phonon processes, after a fit of force constants to given forces (14 atoms, 675 three-phonon q-points): 5.8 min on 16 vCPUs (Intel Xeon).", "Together these used 37 vCPU-hours."]}}